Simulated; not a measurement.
{"formula": "SrCa2P2", "space_group": "P-3m1", "property": "point defect", "of": {"defect": "La on Ca's site"}, "method": {"name": "r²SCAN+rVV10 supercell at one k-point, searched from several starting structures in PBEsol, corrected for its size, and set against HSE06's band edges", "program": "VASP 6.6.1, with our DFT code for the band edges and the permittivity, and pydefect 0.10.1 for the correction"}, "notes": ["Charges from +1 to −1 were calculated, in a supercell of 50 atoms whose images lie 11.0 Å apart. There, at one mean-value k-point, away from Γ, VASP relaxed eight defect structures with PBEsol, and then, with r²SCAN+rVV10, the best at each charge that the defect held. A relaxation stops, often at its first step in the second functional, once it is predicted to gain under 4 meV more in the first or 8 meV in the second, and that gain is counted. One that runs out of steps may have up to 50 meV left. The size correction (after Kumagai and Oba) uses a static permittivity of 12.0 to 14.9 by axis.", "Only the nearest neighbours are listed, so longer bonds may be left out.", "The remaining notes are on the crystal's structure and ground state.", "The gap in r²SCAN+rVV10 is typically 20 to 30% too narrow, by our tests."], "caution": "Some of these results are doubtful; see the notes after them.", "structure": {"cell": {"a": 4.689, "c": 7.435}, "sites": [["Sr", "1a", 0, 0, 0], ["Ca", "2d", "1/3", "2/3", 0.3532], ["P", "2d", "1/3", "2/3", 0.7555]], "relaxed_in": "r²SCAN+rVV10", "starting_structure": "a calculated one from the Alexandria database"}, "values": {"host_band_gap_eV": 2.32, "stable_charges": [1, 0], "further_charges_may_be_stable": true, "transition_levels": [{"charges": "+1/0", "above_valence_band_eV": null, "below_conduction_band_eV": null}], "formation_energy_with_fermi_level_at_valence_band_top_eV": {"+1": -1.08, "0": null}, "formation_energy_with_fermi_level_in_mid_gap_eV": 0.08, "growth_for_these_energies": {"favours_the_defect": "most", "chemical_potentials_from_elements_at_0_K_eV": {"La": -0.31, "Ca": -0.05}, "in_equilibrium_with": ["elemental Sr", "solid LaP from the Materials Project"]}}, "ground_state": {"method": "r²SCAN+rVV10", "program": "our DFT code", "energy_above_hull_meV_per_atom": 0, "magnetic_order": "none"}, "notes_on_the_results": {"notes": ["Aligned by the mean electrostatic potential, HSE06's valence-band top lies 0.24 eV below r²SCAN+rVV10's, and its conduction-band bottom 0.15 eV above r²SCAN+rVV10's, whose gap is 1.93 eV with the supercell's settings. Unless it is said below, a deep level stays put while those edges move, so its depth changes by that edge's shift.", "The level (+1/0) isn't settled: at a charge of 0, the search for a trapped electron found only one that has at most a quarter of its orbital on any one atom, and whose depth this method can't give. Such a carrier can still be a small polaron that one atom shares with its neighbours. By r²SCAN or r²SCAN+rVV10, with the self-interaction taken out, most that we examined had over two thirds of their orbital on seven atoms. It isn't known whether the defect can turn negative.", "At a charge of +1, it has 4 P at 2.83 to 2.95 Å, where Ca had 4 P at 2.83 to 2.99 Å.", "Where La has a partly filled d or f shell, its levels are less sure, since r²SCAN misplaces such a shell. At a charge of −1 the extra electrons spread widely from each of the search's usual starting structures that settled in PBEsol, whose conduction band lies too low. So three distorted starting structures were relaxed again at a k-point where that band lies 0.22 eV higher. None gave a settled structure with those electrons localised in the gap. A DX centre isn't ruled out.", "These further numbers aren't settled. A state at a charge of 0 isn't counted, since a carrier might trap itself more deeply. If it is counted, then by r²SCAN+rVV10's own states, at +1, 0 and −1, (+1/0) lies 0.32 eV below the conduction-band bottom. At a charge of 0 the search for a trapped electron found one that is bound by 0.31 eV, but only 23% of it lies on its leading atom. The distortion that traps the electron costs 0.44 eV, so that its light would peak at 1.57 eV.", "These numbers aren't settled, and are only for information. With the Fermi level at the valence-band top, the formation energy came out at 1.18 eV or less at a charge of 0. A bound isn't a run's energy, but that of the next charge with a weakly bound carrier added.", "With the Fermi level at the valence-band top, the formation energy is 3.63 eV at a charge of −1. By these runs that charge is never stable, and in a larger cell the defect may not keep it.", "With the Fermi level less than 1.08 eV above the valence-band top its energy is below zero, so it would form until it had pushed the Fermi level back."], "on_the_method": {"known_error": "Twenty donors' levels were 0.15 eV from measured ones on average, but the seven deeper than 0.1 eV were 0.4 off and the worst 1.4; formation energies were 0.5 eV off for Schottky and Frenkel pairs, nearly all in halides, and a like calculation of neutral oxygen vacancies was 0.8 eV off."}}, "run_times": {"this_property": ["Our DFT code, r²SCAN single point, 2 runs (5 atoms): 5 s (75 k-points) and 7 s (320 k-points) on 4 vCPUs (AMD EPYC).", "Our DFT code, r²SCAN single point with band energies, 2 runs (5 atoms, 75 k-points): 5 s (bands at 21 k-points) and 9 s (bands at 68 k-points) on 4 vCPUs (AMD EPYC).", "Our DFT code, HSE06 single point with band energies (5 atoms, 75 k-points, bands at 4 k-points): 29 s on 16 vCPUs (AMD EPYC).", "Our DFT code, r²SCAN single point with band energies (5 atoms, 144 k-points, bands at 4 k-points): 7 s on 4 vCPUs (AMD EPYC).", "Our DFT code, r²SCAN DFPT Γ-point phonons, permittivity and Born charges with their ground state (5 atoms, 144 k-points, further k-points of its own for the field's response): 12 s on 16 vCPUs (AMD EPYC).", "pydefect, finite-size charge corrections, 15 runs: 2 to 3 s each on 4 vCPUs (AMD EPYC), summing to 31 s.", "Its runs, timed or not, include those on the perfect crystal, and any on an element, but not those behind its hull of competing phases."]}}